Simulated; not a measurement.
{"formula": "CdReF6", "space_group": "R-3", "property": "Bader charges", "method": {"name": "r²SCAN, with Bader's analysis of the density", "program": "our DFT code", "known_error": "In our tests on over 100 crystals, our DFT code's and VASP's mean charges of an element differed by 0.01 e in the median, and by about 0.3 e at most, in perchlorates, where our DFT code's match a calculation with all the electrons."}, "notes": ["A Bader charge is not an oxidation state: in a salt it's usually smaller, and in an alloy it also counts how the atoms share the space.", "Our own script averages the atoms' charges, and gives any maximum of the density on a bond between two like atoms of a non-metal or metalloid to those atoms.", "The values leave out spin–orbit coupling.", "The remaining notes are on the crystal's structure and ground state.", "With spin–orbit coupling a gap in r²SCAN is usually too narrow, so it needn't be nearer the real one than the gap without.", "The magnetic orders were compared without spin–orbit coupling, which is strong on Re, and can change which is lowest.", "r²SCAN can choose the wrong magnetic order, or give one to a crystal that really has none."], "caution": "The crystal's structure or ground state is in some doubt; see the notes after the results.", "values": {"mean_charges_e": {"Cd": 1.57, "Re": 2.57, "F": -0.69}, "mean_basin_volumes_Å3": {"Cd": 14.4, "Re": 11.6, "F": 15.0}}, "structure": {"cell": {"a": 5.205, "c": 14.893}, "sites": [["Cd", "3a", 0, 0, 0], ["Re", "3b", 0, 0, 0.5], ["F", "18f", 0.0069, 0.3075, 0.5776]], "relaxed_in": "r²SCAN", "starting_structure": "a calculated one, made by putting other elements into a structure from the Materials Project or the Crystallography Open Database and relaxing it with the learned potential PET-OMat"}, "ground_state": {"method": "r²SCAN", "program": "our DFT code", "energy_above_hull_meV_per_atom": 0, "magnetic_order": "antiferromagnetic"}, "notes_on_the_results": {"notes": ["The remaining notes are on the crystal's structure and ground state.", "Without a U, the gap in r²SCAN of a compound with moments on an open d shell can be several times too narrow."]}, "run_times": {"this_property": ["Our DFT code, r²SCAN single point with Bader charges (16 atoms, 200 k-points, spin-polarised): 17 s on 16 vCPUs (AMD EPYC)."]}}